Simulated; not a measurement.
{"formula": "LiZnPO4·H2O", "space_group": "Pna2_1", "property": "electric field gradients and quadrupole couplings", "method": {"name": "r²SCAN", "program": "dft", "known_error": "In our tests on 74 crystals, 83 quadrupole couplings of various elements lay typically 10% from the measured ones, and within 25% four times in five, though small ones can be far off."}, "notes": ["The gradients are for atoms at rest. Vzz is the tensor's principal value of largest size. A coupling is the size of eQVzz/h, for the isotope's tabulated quadrupole moment Q (Stone, IAEA, INDC(NDS)-0833, 2021). A site's number counts its element's sites in the structure's order.", "Our tests had no ²H. Where water or a CH₃, NH₃ or NH₄ group turns, a measured coupling is an average, and can be far smaller.", "The remaining notes are on the crystal's structure and ground state.", "The gap in r²SCAN is typically 20 to 30% too narrow, by our tests."], "values": {"sites": {"Li": {"Vzz_1e21_V_per_m2": -0.063, "asymmetry": 0.35, "isotope": "7Li", "quadrupole_coupling_size_MHz": 0.061, "highest_NQR_line_MHz": 0.031}, "Zn": {"Vzz_1e21_V_per_m2": -2.38, "asymmetry": 0.37, "Vzz_axis": "towards a neighbouring O", "isotope": "67Zn", "quadrupole_coupling_size_MHz": 7.04, "highest_NQR_line_MHz": 2.06}, "H1": {"Vzz_1e21_V_per_m2": 3.81, "asymmetry": 0.11, "isotope": "2H", "quadrupole_coupling_size_MHz": 0.263, "highest_NQR_line_MHz": 0.204}, "H2": {"Vzz_1e21_V_per_m2": 3.85, "asymmetry": 0.11, "isotope": "2H", "quadrupole_coupling_size_MHz": 0.266, "highest_NQR_line_MHz": 0.207}, "P": {"Vzz_1e21_V_per_m2": -0.75, "asymmetry": 0.71}, "O1": {"Vzz_1e21_V_per_m2": -14.3, "asymmetry": 0.77, "isotope": "17O", "quadrupole_coupling_size_MHz": 8.84, "highest_NQR_line_MHz": 2.43}, "O2": {"Vzz_1e21_V_per_m2": 9.22, "asymmetry": 0.43, "isotope": "17O", "quadrupole_coupling_size_MHz": 5.71, "highest_NQR_line_MHz": 1.66}, "O3": {"Vzz_1e21_V_per_m2": 9.14, "asymmetry": 0.58, "isotope": "17O", "quadrupole_coupling_size_MHz": 5.66, "highest_NQR_line_MHz": 1.61}, "O4": {"Vzz_1e21_V_per_m2": 9.24, "asymmetry": 0.5, "isotope": "17O", "quadrupole_coupling_size_MHz": 5.72, "highest_NQR_line_MHz": 1.64}, "O5": {"Vzz_1e21_V_per_m2": 9.98, "asymmetry": 0.43, "isotope": "17O", "quadrupole_coupling_size_MHz": 6.18, "highest_NQR_line_MHz": 1.79}}}, "structure": {"cell": {"a": 10.789, "b": 7.946, "c": 4.978}, "sites": [["Li", "4a", 0.1906, 0.1881, 0], ["Zn", "4a", 0.1237, 0.3786, 0.4998], ["H", "4a", -0.0168, 1.0039, 0.6118], ["H", "4a", 0.025, 0.8228, 0.5804], ["P", "4a", 0.1636, 0.5942, 0.9964], ["O", "4a", 0.0221, 0.0904, 0.9874], ["O", "4a", 0.0436, 0.6866, 0.9199], ["O", "4a", 0.1613, 0.4142, 0.8773], ["O", "4a", 0.1788, 0.5794, 0.3039], ["O", "4a", 0.2263, 0.1917, 0.3777]], "relaxed_in": "r²SCAN", "starting_structure": "a calculated one from the Materials Project"}, "ground_state": {"method": "r²SCAN", "program": "dft", "energy_above_hull_meV_per_atom": 11, "magnetic_order": "none"}, "notes_on_the_results": {"notes": ["The remaining notes are on the crystal's structure and ground state.", "Another structure of this formula, a measured one (COD 7028168) in space group Pca2_1, lies 5 meV per atom below the crystal."]}, "run_times": {"this_property": ["r²SCAN single point with electric field gradients (40 atoms, 96 k-points): 14 s on 16 vCPUs (AMD EPYC)."]}}